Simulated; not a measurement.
{"formula": "Ba3SrBr8", "space_group": "I4/mmm", "property": "orbital make-up of the electronic states", "method": {"name": "r²SCAN+rVV10, with Löwdin's projections of the states", "program": "our DFT code", "known_error": "In our tests on 61 crystals, our DFT code and VASP agreed within 0.05 eV on a centre and 1 point on a share nine times in ten, but another choice of orbitals often changes a share by 10 to 60% of itself, and typically moves a centre by 0.1 eV, or by 0.3 for an early metal's d and 0.7 for a metal's p."}, "notes": ["Our DFT code projects the states on free atoms' orbitals, made orthogonal by Löwdin's method, and our own script averages over energy, so counts and shares are approximate.", "A shell's centre is the mean energy of the middle 80% of its filled states, over all its element's atoms, and its marks are the means around their 10% and 90% points. Its count includes its share of the bonds, so a formally empty shell has one too.", "Energies are from the valence-band top, and states are counted down to −17 eV. A shell may have gaps between its marks, so its centre is a mean and needn't be a level. Weight in a distant band can pull a mark far out, and the centre too.", "The shares of the highest filled and the lowest empty state are means over any states that are degenerate with them. Those within 0.3 eV can differ, since a flatter band nearby can outweigh that state.", "The rest of the states lies in shells that aren't named, such as most elements' outer s, or in no orbital, as between the atoms. Most metals' empty p shells aren't projected on, so their neighbours' counts and shares take in part of that weight.", "The empty d shells of Ba and Sr are projected on for the shares, and not for the counts.", "The d shells of Ba and Sr are wide enough to take in part of the neighbours' states, so their weight in the filled states can be too high.", "These states are calculated without spin–orbit coupling, which would split Ba 5p and Br 4p.", "The remaining notes are on the crystal's structure and ground state.", "The gap of a halide in r²SCAN+rVV10 is typically 25 to 35% too narrow, by our tests."], "values": {"filled_shells": {"Ba 5p": {"electrons_per_atom": 6.0, "centre_eV": -11.14, "lower_mark_eV": -11.6, "upper_mark_eV": -10.9}, "Br 4p": {"electrons_per_atom": 5.8, "centre_eV": -1.18, "lower_mark_eV": -2.0, "upper_mark_eV": -0.3}}, "shares_within_0.3_eV_of_the_valence_band_top_percent": {"Br 4p": 97, "Ba 5d": 2, "Sr 4d": 1, "the rest": 1}, "shares_within_0.3_eV_of_the_conduction_band_bottom_percent": {"Ba 5d": 67, "Br 4p": 5, "Sr 4d": 2, "the rest": 26}, "shares_of_the_highest_filled_state_percent": {"Br 4p": 99, "the rest": 1}, "shares_of_the_lowest_empty_state_percent": {"Ba 5d": 75, "Br 4p": 4, "Sr 4d": 1, "the rest": 21}}, "structure": {"cell": {"a": 7.589, "c": 15.17}, "sites": [["Ba", "2a", 0, 0, 0], ["Ba", "4d", 0, 0.5, 0.25], ["Sr", "2b", 0, 0, 0.5], ["Br", "16m", 0.245, 0.245, 0.3773]], "relaxed_in": "r²SCAN+rVV10", "starting_structure": "a calculated one from the Alexandria database"}, "ground_state": {"method": "r²SCAN+rVV10", "program": "our DFT code", "energy_above_hull_meV_per_atom": 30, "magnetic_order": "none"}, "notes_on_the_results": {"notes": ["The highest energy at which Ba 5p holds most of the states is −10.82 eV, and the next band begins 8.20 eV above that."]}, "run_times": {"this_property": ["Our DFT code, r²SCAN+rVV10 single point with density of states, 2 runs (12 atoms, 4×4×4 k-mesh, 8×8×8 k-mesh for the density of states): 23 to 30 s each on 16 vCPUs (Intel Xeon).", "Of these, the runs added for the analysis of the shells (methods run: r²SCAN+rVV10) used 8.0 vCPU-minutes.", "Of these, the runs added for the analysis of the band edges (methods run: r²SCAN+rVV10) used 6.1 vCPU-minutes.", "A calculation may also rest on runs that weren't added for it."]}}